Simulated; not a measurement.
{"title": "the dangling bond of (*Ge)₂(*GeH)Ge• taking F from NF₃, on Ge(100)-(2×1), with one H on each dimer atom", "sort": "a dangling bond's halogenation", "process": "chemical etching, by neutral molecules or atoms in a vacuum, with no ions, light or solvent", "equation": "(*Ge)₂(*GeH)Ge• + NF₃(g) → (*Ge)₂(*GeH)GeF + NF₂(g)", "notation": "A star marks an atom that is bound to the rest of the solid, a dot a dangling bond, and (g) one molecule or atom in the gas.", "surface": "Ge(100)-(2×1), with one H on each dimer atom. On the reacting Ge atom, H was taken off, which leaves a dangling bond.", "molecules": ["NF₃, nitrogen trifluoride"], "series": [{"series": "A dangling bond takes a halogen from a molecule (the surface: Ge(100)-(2×1), with one H on each dimer atom; the site: 1; the atom's end groups: none; the atom's bonds to the solid: 3)", "what_changes": "the etchant", "here": "NF₃"}, {"series": "A dangling bond takes a halogen from a molecule (the etchant: NF₃; the atom's end groups: none; the atom's bonds to the solid: 3)", "what_changes": "the surface and its site", "here": "Ge(100)-(2×1), with one H on each dimer atom; site 1; (*Ge)₂(*GeH)Ge"}], "method": {"slab": "The slab was cut from the bulk crystal, with 7 atomic layers and an H-capped back. The lowest 2 layers and their H are held. For this record DFT relaxed all but the 32 held atoms of the slab's 79 (Ge₅₆H₂₃), in a periodic cell of 11.31 by 11.31 Å at 90° (1.28 nm²) that is 27.5 Å high. The cell's sides and the held atoms' places were set beforehand, with our DFT code, another plane-wave PAW code.", "dft": "Plane-wave PAW DFT in VASP 6.6.1, with a cutoff of 500 eV, a 2×2 mesh of k-points shifted from Γ by 0.5 and 0.5 of a step, Gaussian smearing of 0.01 eV and a dipole correction. Each gas is one molecule in a box, at the same cutoff. The PAW datasets are VASP's F_GW_new, Ge_GW, Ge_d, H_GW and N_GW_new, whose projectors are applied in real space on slabs. Of an element's two, the one with the d shell as valence is for its atoms in the bonds that the search named, those that leave, those bound to N, O or F before the step, and a gas's. Structures were converged on r²SCAN+rVV10's own forces, to 0.045 eV/Å unless a doubt says otherwise, by our optimiser, in which a learned potential only chooses the next point. Each energy is then a single point from a fresh start, with its total moment held at a whole number. Where a closed shell on a slab had orbitals that polarise easily, or a narrow gap, a start with opposed moments was tried too, and a triplet if that won, if the gap was narrow or, in r²SCAN+rVV10, if one atom had filled and empty levels close together. A molecule with a small gap was tried at other total moments. Other methods began from r²SCAN+rVV10's moments, and on a slab kept an open shell's total. The lowest state is given, and that search can miss a lower one. The values in HSE06-D3(BJ), rev-vdW-DF2 and RPBE are such single points on r²SCAN+rVV10's structures, and not those methods' own minima or saddles. RPBE has no dispersion term, so can put a state that dispersion binds, as it does a large adsorbed molecule, far too high. Short launches in RPBE start each run, seed its spins, and print the charges of r²SCAN+rVV10's orbitals, which they then hold still. Their energies and forces, of which VASP can warn, aren't used. HSE06's exact exchange is on VASP's coarser grid (PRECFOCK = Fast), which by an estimate puts about 1% of such cases off by 0.02 to 0.05 eV, or over 10% of a small value.", "search": "Paths were searched with the potential PET-MAD (PET-MAD-S 1.6, learned from r²SCAN without spin), with D3(BJ) added. From 1 choice of reacting atoms it relaxed 112 poses with the bonds half made, tried to climb from 16 of them to saddles, and drove the bonds from 10 other starts, and found 9 paths, repeats included. 3 of the lowest paths were then tried in DFT. The record gives one that runs downhill from the gas if there is one, and otherwise the lowest, preferring those without side reactions. Each saddle has a negative curvature in DFT, and was followed down on both sides. A lower path, or another reaction altogether, may exist. Any barrier between the gas and the path's start wasn't searched for in DFT. Beside those counts, a second search from 40 new starts, with another learned potential, offered DFT no further path. The lowest product was also sought by a second search, from new starts.", "clusters": "A value “on a cluster” is the slab's in HSE06-D3(BJ), plus the named method's less HSE06-D3(BJ)'s on H9F3Ge4N, which is cut from each structure around the reacting atoms, with H on its 8 cut bonds. A gas is its own cluster. Those runs are PySCF's, all-electron and scalar-relativistic (X2C), with density fitting and no counterpoise correction. The functionals are in x2c-TZVPPall with added diffuse functions, and the VV10 and rVV10 terms are evaluated on densities that were converged without them. Whatever the cluster leaves out, such as most of a molecule's binding by dispersion, stays the hybrid's. As a test of the cut, the change from r²SCAN+rVV10 to HSE06-D3(BJ) in the barrier differs by 0.02 eV between cluster and slab, or 13% of that value. In six steps of deposition, ωB97M-V's values on a cluster lay a mean 0.07 eV (6%) from its values on the whole slab in our DFT code, mostly binding more, and 0.19 eV (25%) for one adsorption.", "zero_point_terms": "They are harmonic, from the vibrations of 9 atoms at and around the reacting bonds, with all the others held. DFT's are from central differences of 0.03 Å, which soften the turning of an X–H, so that a free H₂'s or HF's reads up to about 200i cm⁻¹. "}, "known_errors": ["For five abstractions of H from silanes and germane by H or Br atoms in the gas, whose measured activation energies are 0.03 to 0.22 eV, r²SCAN+rVV10 and HSE06-D3(BJ) gave no barrier, and CCSD(T) on r²SCAN+rVV10's paths was 67% too low, so all missed our mark. These checks, and any counts of repeated searches, are from calculations in our DFT code, another code. The quickest 26 of 28 steps that were searched afresh in both codes had the same sort of outcome, though in one a search found only a part of the path. Their r²SCAN+rVV10 barriers and other energies differed by a mean 0.018 eV (under 2%), and by at most 0.05 eV but for two reaction energies (0.13 and 0.28 eV), whose searches probably found different products. The other 2 weren't compared.", "In a random 44 steps with a whole barrier, a harder search from another seed moved that by a mean 0.04 eV (3%), and lowered no highest saddle by over 0.05 eV, but in two it found only a barrier 0.3 or 0.5 eV (5 or 48%) higher. Of eight with a partial or stray path, it lowered one by 1.05 eV (75% of those barriers' mean). Of 11 with no barrier, it gave a saddle in one. ", "Energies are electronic ones, extrapolated to no smearing, with no zero-point, thermal or entropy terms and no spin–orbit coupling. They hold for this slab and coverage, and the slab's size wasn't varied for this case."], "doubts": ["Semilocal DFT spreads an unpaired electron too widely, which usually lowers a radical's barriers, and can remove them."], "reacting_bonds": {"mechanism_searched": "The reacting Ge atom takes F from the molecule, whose rest leaves as a radical.", "site_and_mechanism": "directly", "bonds_to_form": ["Ge49–F81"], "bonds_to_break": ["F81–N80"]}, "outcome": "One saddle was found on the path.", "values": [{"quantity": "barrier", "definition": "The energy of the saddle less that of the path's start.", "eV": {"r²SCAN+rVV10": 0.18, "HSE06-D3(BJ)": 0.33, "rev-vdW-DF2": 0.06, "RPBE": 0.05, "ωB97M-V on a cluster": 0.44}, "agreement": "The slab's 3 methods with dispersion span 0.27 eV, or 150% of r²SCAN+rVV10's value.", "zero_point_term_to_add_eV": {"r²SCAN+rVV10": -0.05}}, {"quantity": "saddle's energy from the gas", "definition": "The energy of the saddle less that of the reactants apart. It's negative where the saddle lies below the gas's level.", "eV": {"r²SCAN+rVV10": 0.02, "HSE06-D3(BJ)": 0.2, "rev-vdW-DF2": -0.08, "RPBE": 0.15, "ωB97M-V on a cluster": 0.31}, "agreement": "The slab's 3 methods with dispersion disagree on the sign, and span 0.28 eV.", "zero_point_term_to_add_eV": {"r²SCAN+rVV10": -0.04}}, {"quantity": "reverse barrier", "definition": "The energy of the saddle less that of the path's end.", "eV": {"r²SCAN+rVV10": 2.46, "HSE06-D3(BJ)": 2.6, "rev-vdW-DF2": 2.09, "RPBE": 2.11, "ωB97M-V on a cluster": 2.74}, "agreement": "The slab's 3 methods with dispersion span 0.51 eV, or 21% of r²SCAN+rVV10's value.", "zero_point_term_to_add_eV": {"r²SCAN+rVV10": 0.0}}, {"quantity": "largest rise", "definition": "Each method's own largest rise from one state to a later one, between the reactants and the products, among the states that it calculated. In r²SCAN+rVV10 it's from the path's start to the saddle.", "eV": {"r²SCAN+rVV10": 0.18, "HSE06-D3(BJ)": 0.33, "rev-vdW-DF2": 0.13, "RPBE": 0.15, "ωB97M-V on a cluster": 0.44}, "agreement": "The slab's 3 methods with dispersion span 0.20 eV, or 111% of r²SCAN+rVV10's value.", "zero_point_term_to_add_eV": {"r²SCAN+rVV10": -0.05}}, {"quantity": "adsorption energy", "definition": "The energy of the path's start less that of the reactants apart. It's negative where the gas binds, before it reacts. Only places near the reacting sites were searched.", "eV": {"r²SCAN+rVV10": -0.16, "HSE06-D3(BJ)": -0.13, "rev-vdW-DF2": -0.14, "RPBE": 0.11, "ωB97M-V on a cluster": -0.13}, "agreement": "The slab's 3 methods with dispersion agree on the sign, and span 0.03 eV, or 19% of r²SCAN+rVV10's value. RPBE, without dispersion, has the opposite sign to r²SCAN+rVV10.", "zero_point_term_to_add_eV": {"r²SCAN+rVV10": 0.01}}, {"quantity": "reaction energy", "definition": "The energy of the products apart less that of the reactants apart. It's negative where the step releases energy. The surface after was relaxed from this path's end, and may not be in its lowest form.", "eV": {"r²SCAN+rVV10": -2.28, "HSE06-D3(BJ)": -2.27, "rev-vdW-DF2": -2.04, "RPBE": -2.07, "ωB97M-V on a cluster": -2.29}, "agreement": "The slab's 3 methods with dispersion agree on the sign, and span 0.24 eV, or 11% of r²SCAN+rVV10's value. RPBE, without dispersion, has the same sign as r²SCAN+rVV10.", "zero_point_term_to_add_eV": {"r²SCAN+rVV10": -0.05}}, {"quantity": "reaction energy before anything leaves", "definition": "The energy of the path's end less that of the reactants apart.", "eV": {"r²SCAN+rVV10": -2.45, "HSE06-D3(BJ)": -2.4, "rev-vdW-DF2": -2.17, "RPBE": -1.95, "ωB97M-V on a cluster": -2.43}, "agreement": "The slab's 3 methods with dispersion agree on the sign, and span 0.28 eV, or 11% of r²SCAN+rVV10's value. RPBE, without dispersion, has the same sign as r²SCAN+rVV10.", "zero_point_term_to_add_eV": {"r²SCAN+rVV10": -0.03}}, {"quantity": "desorption energy of what leaves", "definition": "The energy of the products apart less that of the path's end. It includes the surface's relaxation afterwards, and no barrier to it was searched for.", "eV": {"r²SCAN+rVV10": 0.16, "HSE06-D3(BJ)": 0.13, "rev-vdW-DF2": 0.13, "RPBE": -0.12, "ωB97M-V on a cluster": 0.15}, "agreement": "The slab's 3 methods with dispersion agree on the sign, and span 0.03 eV, or 19% of r²SCAN+rVV10's value. RPBE, without dispersion, has the opposite sign to r²SCAN+rVV10.", "zero_point_term_to_add_eV": {"r²SCAN+rVV10": -0.02}}], "rate_constants": {"about": "log₁₀ of rates in s⁻¹ over one saddle at one site, by harmonic transition-state theory. Each takes its method's energies, and r²SCAN+rVV10's quantum vibrations of the atoms that the zero-point terms cover, with those under 50 cm⁻¹ raised to that. The spread is that of the methods with dispersion. It isn't the whole error, since tunnelling, other paths, anharmonic motion and the other atoms' entropy are left out. None is given where a barrier is too low for the theory, or from a molecule that the method binds by under 3kT. They haven't been checked against measurements, and aren't rates of growth or etching.", "tables": [{"of": "From the gas over the saddle. It's for a free site and an ideal gas at 1 Torr, and holds while adsorbed molecules mostly desorb again. None is given where they would mostly fill the site.", "rates": [{"celsius": 25, "log10_per_second": {"r²SCAN+rVV10": 2.3, "HSE06-D3(BJ)": -0.9, "rev-vdW-DF2": 3.9, "RPBE": -0.1, "ωB97M-V on a cluster": -2.8}, "spread_in_decades": 6.7}, {"celsius": 250, "log10_per_second": {"r²SCAN+rVV10": 2.7, "HSE06-D3(BJ)": 0.9, "rev-vdW-DF2": 3.6, "RPBE": 1.3, "ωB97M-V on a cluster": -0.2}, "spread_in_decades": 3.8}, {"celsius": 600, "log10_per_second": {"r²SCAN+rVV10": 3.1, "HSE06-D3(BJ)": 2.1, "rev-vdW-DF2": 3.7, "RPBE": 2.3, "ωB97M-V on a cluster": 1.4}, "spread_in_decades": 2.3}]}, {"of": "From the path's start over the saddle. The molecule can desorb instead, so this doesn't rank gases by how readily they react.", "rates": [{"celsius": 25, "log10_per_second": {"r²SCAN+rVV10": 10.2, "HSE06-D3(BJ)": 7.6, "rev-vdW-DF2": null, "RPBE": null, "ωB97M-V on a cluster": 5.7}}, {"celsius": 250, "log10_per_second": {"r²SCAN+rVV10": 11.3, "HSE06-D3(BJ)": null, "rev-vdW-DF2": null, "RPBE": null, "ωB97M-V on a cluster": null}}]}, {"of": "Backwards from the path's end over the saddle. The molecule can desorb instead, so this doesn't rank gases by how readily they react.", "rates": [{"celsius": 25, "log10_per_second": {"r²SCAN+rVV10": -29.4, "HSE06-D3(BJ)": -31.8, "rev-vdW-DF2": -23.2, "RPBE": null, "ωB97M-V on a cluster": -34.2}, "spread_in_decades": 11.0}, {"celsius": 250, "log10_per_second": {"r²SCAN+rVV10": -11.6, "HSE06-D3(BJ)": null, "rev-vdW-DF2": null, "RPBE": null, "ωB97M-V on a cluster": null}}]}]}, "notes": ["A separate search over sites and conformers found no product of this equation alone that lies more than 0.05 eV below this path's."], "states": {"about": "All of these are r²SCAN+rVV10's, unless a key names another method. An atom's number is its place in the cell, and a bonded neighbour is any atom within about 1.3 times the sum of the covalent radii, which at a saddle can be a mere contact. Energies count from the surface before the step, with any arriving gas far away. An imaginary wavenumber is from DFT's curvature along a direction that the optimiser's model gave, so its size is roughly a lower limit. Stiff vibrations are the harmonic ones above 1300 cm⁻¹, of the atoms around the reacting bonds alone. An atom's moment is that within its Voronoi cell. A slab's gap and edges are those of the whole thin slab at its k-points, surface states and underside included, so they aren't the material's own. Those points omit Γ, so they can overstate even the slab's gap, and serve only to compare states. Where a molecule has no bound empty level, its LUMO is a state of its box. The dipole is the whole cell's, and is positive where its positive end is on top. Bader's charges are left out where their basins were doubtful, and on a slab with covalent bonds between like atoms, where their signs can mislead. Hirshfeld's are on another scale, and are usually several times smaller. ", "in_order": [{"state": "the surface before the step", "is": "a minimum", "stiff_vibrations_per_cm": [2075], "bonded_neighbours_Å": {"Ge49": "Ge41 2.46, Ge42 2.46, Ge52 2.52"}, "hirshfeld_charges_e": {"Ge49": 0.01}, "moments_muB": {"cell": 1.0, "Ge49": 0.58}, "gap_eV": {"r²SCAN+rVV10": 0.75, "HSE06-D3(BJ)": 1.09}, "band_edges_from_the_vacuum_eV": {"r²SCAN+rVV10": {"highest_filled": -4.93, "lowest_empty": -4.18}, "HSE06-D3(BJ)": {"highest_filled": -5.11, "lowest_empty": -4.02}}, "dipole_e_Å": -0.04}, {"state": "the arriving gas", "is": "a molecule of NF₃", "lengths_Å": {"F81–N80": 1.38}, "bonded_neighbours_Å": {"N80": "F83 1.38, F82 1.38, F81 1.38", "F81": "N80 1.38"}, "hirshfeld_charges_e": {"N80": 0.21, "F81": -0.07}, "homo_lumo_gap_eV": {"r²SCAN+rVV10": 8.01, "HSE06-D3(BJ)": 9.67}}, {"state": "the path's start", "is": "a minimum", "energy_eV": -0.16, "lengths_Å": {"Ge49–F81": 3.54, "F81–N80": 1.39}, "stiff_vibrations_per_cm": [2075], "bonded_neighbours_Å": {"Ge49": "Ge42 2.46, Ge41 2.46, Ge52 2.52", "N80": "F83 1.38, F82 1.38, F81 1.39", "F81": "N80 1.39"}, "hirshfeld_charges_e": {"Ge49": 0.01, "N80": 0.22, "F81": -0.05}, "moments_muB": {"cell": 1.0, "Ge49": 0.56}, "gap_eV": {"r²SCAN+rVV10": 0.74, "HSE06-D3(BJ)": 1.08}, "dipole_e_Å": -0.03}, {"state": "the saddle", "is": "a saddle", "energy_eV": 0.02, "lengths_Å": {"Ge49–F81": 2.57, "F81–N80": 1.56}, "angles_deg": {"N80–F81–Ge49": 173}, "imaginary_wavenumber_per_cm": 447, "stiff_vibrations_per_cm": [2079], "bonded_neighbours_Å": {"Ge49": "Ge42 2.45, Ge41 2.45, Ge52 2.52", "N80": "F83 1.36, F82 1.37, F81 1.56", "F81": "N80 1.56"}, "hirshfeld_charges_e": {"Ge49": 0.05, "N80": 0.21, "F81": -0.14}, "moments_muB": {"cell": 1.0, "Ge49": 0.43, "N80": 0.16}, "gap_eV": {"r²SCAN+rVV10": 0.73, "HSE06-D3(BJ)": 1.05}, "dipole_e_Å": -0.06}, {"state": "the path's end", "is": "a minimum", "energy_eV": -2.45, "lengths_Å": {"Ge49–F81": 1.77, "F81–N80": 2.78}, "stiff_vibrations_per_cm": [2090], "bonded_neighbours_Å": {"Ge49": "F81 1.77, Ge41 2.45, Ge42 2.46, Ge52 2.50", "N80": "F83 1.35, F82 1.36", "F81": "Ge49 1.77"}, "hirshfeld_charges_e": {"Ge49": 0.18, "N80": 0.13, "F81": -0.26}, "moments_muB": {"cell": 1.0, "N80": 0.79}, "gap_eV": {"r²SCAN+rVV10": 1.35, "HSE06-D3(BJ)": 1.75}, "dipole_e_Å": -0.25}, {"state": "the surface after the step", "is": "a minimum", "lengths_Å": {"Ge49–F81": 1.77}, "stiff_vibrations_per_cm": [2090], "bonded_neighbours_Å": {"Ge49": "F81 1.77, Ge41 2.45, Ge42 2.45, Ge52 2.51", "F81": "Ge49 1.77"}, "hirshfeld_charges_e": {"Ge49": 0.18, "F81": -0.26}, "gap_eV": {"r²SCAN+rVV10": 1.39, "HSE06-D3(BJ)": 1.75}, "band_edges_from_the_vacuum_eV": {"r²SCAN+rVV10": {"highest_filled": -5.22, "lowest_empty": -3.83}, "HSE06-D3(BJ)": {"highest_filled": -5.42, "lowest_empty": -3.66}}, "dipole_e_Å": -0.24}, {"state": "the leaving gas", "is": "a molecule of NF₂", "bonded_neighbours_Å": {"N80": "F82 1.36, F83 1.36"}, "hirshfeld_charges_e": {"N80": 0.12}, "moments_muB": {"molecule": 1.0, "N80": 0.79}, "homo_lumo_gap_eV": {"r²SCAN+rVV10": 3.43, "HSE06-D3(BJ)": 5.02}}]}, "structures": {"about": "Positions in Å of the reacting groups and the atoms that hold them, with the vacuum along +z. The minima and saddles are r²SCAN+rVV10's. The slab is periodic in its plane, so two bonded atoms may be printed a cell apart.", "the path's start": "Ge41 4.33 4.18 14.02; Ge42 7.14 6.99 14.04; Ge49 6.19 5.12 15.32; Ge52 7.97 3.34 15.28; N80 5.27 9.07 18.10; F81 5.54 8.07 17.17; F82 6.55 9.45 18.47; F83 4.88 8.32 19.20", "the saddle": "Ge41 4.31 4.17 14.03; Ge42 7.15 6.99 14.01; Ge49 6.19 5.13 15.28; Ge52 7.97 3.34 15.29; N80 5.09 7.84 18.17; F81 5.48 6.73 17.16; F82 6.33 8.35 18.46; F83 4.82 7.09 19.28", "the path's end": "Ge41 4.29 4.14 14.02; Ge42 7.16 7.02 14.05; Ge49 6.21 5.08 15.22; Ge52 7.99 3.32 15.28; N80 5.63 8.10 17.59; F81 5.78 5.42 16.90; F82 6.67 7.77 18.40; F83 4.55 7.67 18.28"}, "run_times": ["search for the step's paths with the learned potential PET-MAD and D3(BJ) (83 atoms): 2,425 s on 16 vCPUs (AMD EPYC).", "starts for a second search with the learned potential PET-MAD and D3(BJ) (83 atoms): 259 s on 8 vCPUs (AMD EPYC).", "searches for saddles and their ends with a learned potential, and not DFT (83 atoms): 69 s on one shared H100.", "search for the lowest product with the learned potential PET-MAD and D3(BJ) (83 atoms): 104 s on 16 vCPUs (AMD EPYC).", "first guesses at the step's saddles with the learned potential PET-MAD and D3(BJ) (83 atoms): 189 s on 16 vCPUs (Intel Xeon).", "relaxations with a learned potential, and not DFT (80 atoms): 6 s on one shared H100.", "checks of the proposed structures with the learned potential PET-MAD and D3(BJ) (83 atoms): 36 s on 8 vCPUs (Intel Xeon).", "single points of a molecule or a capped cluster in HSE06-D3(BJ), ωB97M-V, r²SCAN+rVV10, in a triple-zeta basis, in PySCF, 4 runs (3 to 14 atoms): 16 to 209 s each on 8 vCPUs (AMD EPYC, Intel Xeon).", "single points of a molecule or a capped cluster in HSE06-D3(BJ), ωB97M-V, r²SCAN+rVV10, in a triple-zeta basis, in PySCF, 3 runs (17 atoms): 307 to 498 s each on 16 vCPUs (AMD EPYC, Intel Xeon)."]}